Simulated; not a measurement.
{"formula": "Sr3Mg4Sn4", "space_group": "Immm", "property": "Mössbauer parameters", "of": {"nucleus": "119Sn"}, "method": {"name": "r²SCAN", "program": "dft", "known_error": "In our tests its isomer shifts missed 27 measured ones by 0.12 mm/s on average, and its splittings were typically a quarter off, and too large for tin(II)."}, "notes": ["The parameters are for atoms at rest. Velocities are for the γ ray of 23.87 keV. The splitting has the sign of eQVzz, for the excited level's tabulated quadrupole moment Q of −132 mb (Stone, IAEA, INDC(NDS)-0833, 2021). A site's number counts its element's sites in the structure's order.", "The isomer shift is against CaSnO₃ or SnO₂, from the density at the nucleus by a straight line that is fitted to the measured shifts of 27 sites. How well it ranks similar crystals hasn't been tested.", "Spin–orbit coupling is left out, which can move the gradients at and beside Sn. In our tests it moved some heavy elements' by next to nothing, and Bi's in Bi₂Se₃ by over half."], "structure": {"cell": {"a": 4.917, "b": 7.83, "c": 16.22}, "sites": [["Sr", "2a", 0, 0, 0], ["Sr", "4j", 0.5, 0, 0.381], ["Mg", "8l", 0, 0.3023, 0.3284], ["Sn", "4h", 0, 0.1888, 0.5], ["Sn", "4i", 0, 0, 0.2182]], "relaxed_in": "r²SCAN", "starting_structure": "a calculated one from the Alexandria database"}, "values": {"sites": {"Sn1": {"isomer_shift_mm_per_s": 1.85, "quadrupole_splitting_mm_per_s": -1.86, "Vzz_1e21_V_per_m2": 21.3, "asymmetry": 0.58, "Vzz_axis": "along b (towards a neighbouring Sn)"}, "Sn2": {"isomer_shift_mm_per_s": 1.77, "quadrupole_splitting_mm_per_s": 0.57, "Vzz_1e21_V_per_m2": -6.92, "asymmetry": 0.03, "Vzz_axis": "along c"}}, "mean_isomer_shift_mm_per_s": 1.81}, "ground_state": {"method": "r²SCAN", "program": "dft", "energy_above_hull_meV_per_atom": 0, "magnetic_order": "none"}, "notes_on_the_results": {"notes": ["By Löwdin's projections, Sn1's valence shell holds 1.39 s and 3.43 p electrons, of which the p orbital along the axis of Vzz holds 0.90 electrons, and the two across it 1.27 each on average; Sn2's valence shell holds 1.55 s and 4.11 p electrons, of which the p orbital along the axis of Vzz holds 1.38 electrons, and the two across it 1.37 each on average. These counts move charge from anions to cations, so they compare only between sites with like neighbours, and to about 0.03 electron. In our tests such counts followed large changes of a gradient, but not always those of about 10%. In a few test crystals an s electron was worth about +3.6 mm/s of shift, and a p electron −0.4."]}, "run_times": {"this_property": ["r²SCAN single point with electric field gradients, 2 runs (11 atoms): 10 s (320 k-points) and 14 s (648 k-points) on 16 vCPUs (AMD EPYC).", "r²SCAN single point (11 atoms, 320 k-points): 17 s on 16 vCPUs (AMD EPYC).", "Together these used 11 vCPU-minutes."]}}